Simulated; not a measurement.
{"formula": "Cu2CdGeTeS3", "space_group": "Cm", "property": "point defect", "of": {"defect": "In on Cd's site"}, "method": {"name": "HSE06 supercell at one k-point, with the atoms held where r²SCAN left them after a search in PBEsol, and corrected for its size", "program": "VASP 6.6.1, with our DFT code for the band gap and the permittivities, and pydefect 0.10.1 for the correction"}, "notes": ["VASP then ran HSE06 on three of the defect's structures and on the perfect cell, with the atoms held. Those are the states that were stable in r²SCAN or might become so, and the hybrid hasn't tested any other charge. The valence-band top is the perfect cell's highest level, moved by r²SCAN's step from its k-point to the true top, and the gap of 1.2 eV is HSE06's by our DFT code. These values leave out spin–orbit coupling, which hardly changes the ground state's gap.", "Only the nearest neighbours are listed, so longer bonds may be left out.", "A shallow level's depth isn't the hybrid's own, since the model takes its mass and permittivity from the study in r²SCAN.", "The remaining notes are on the crystal's structure and ground state.", "r²SCAN puts Cu's and Ag's filled d levels too high, so such a compound's gap is typically 0.6 to 1.1 eV too narrow, and can close."], "caution": "Some of these results are doubtful; see the notes after them.", "values": {"host_band_gap_eV": 1.2, "stable_charges": [1, 0], "transition_levels": [{"charges": "+1/0", "above_valence_band_eV": 1.19, "below_conduction_band_eV": 0.01, "kind": "shallow donor"}]}, "structure": {"cell": {"a": 8.033, "b": 7.992, "c": 6.672, "beta": 125.58}, "sites": [["Cu", "4b", 0, 0.2234, 0], ["Cd", "2a", 0.4881, 0, 0.4547], ["Ge", "2a", 0.9656, 0, 0.4669], ["Te", "2a", 0.3575, 0, 0.7596], ["S", "2a", 0.8784, 0, 0.7346], ["S", "4b", 0.3474, 0.2754, 0.2073]], "relaxed_in": "r²SCAN", "starting_structure": "a calculated one from the Open Quantum Materials Database"}, "ground_state": {"method": "r²SCAN", "program": "our DFT code", "energy_above_hull_meV_per_atom": 41, "magnetic_order": "none"}, "notes_on_the_results": {"notes": ["Charges from +1 to −1 were calculated, in a supercell of 48 atoms whose images lie 10.4 Å apart. There, at one mean-value k-point, away from Γ, VASP relaxed eleven defect structures with PBEsol, and then, with r²SCAN, the best at each charge that the defect held. A relaxation stops, often at its first step in the second functional, once it is predicted to gain under 4 meV more in the first or 8 meV in the second, and that gain is counted. One that runs out of steps may have up to 50 meV left. The size correction (after Kumagai and Oba) uses a static permittivity of 11.2 to 11.7 by axis, from our DFT code's perturbation theory with r²SCAN. That functional gives this crystal a direct gap of only 0.50 eV, so the permittivity is a rough one, from a coarse k-mesh that avoids the points of high symmetry.", "As the Fermi level rises through the gap, the defect's charge goes from +1 to 0. (+1/0) is shallow: no deeper state of its electron was found, and a hydrogen-like model with a calculated band mass of 0.14 free-electron masses binds it by roughly 0.015 eV. No negative state was found to be stable in the gap (though the crossing (+1/−1) lies only 0.16 eV inside the conduction band).", "Counting from the valence-band top, the study from r²SCAN's energies, in the same gap, has (+1/0) shallow, about 0.015 eV from the conduction-band bottom by a hydrogen-like model.", "At a charge of +1, it has 3 S at 2.51 to 2.54 Å and 1 Te at 2.79 Å, where Cd had 3 S at 2.55 to 2.58 Å and 1 Te at 2.78 Å."], "on_the_method": {"known_error": "Twenty donors' levels were 0.13 eV from measured ones on average, but the eight deeper than 0.1 eV were 0.3 off and the worst 1.2."}}, "run_times": {"this_property": ["Our DFT code, r²SCAN single point (8 atoms, 60 k-points): 6 s on 4 vCPUs (AMD EPYC).", "Our DFT code, HSE06 single point with band energies (8 atoms, 80 k-points, bands at 1 k-point): 44 s on 16 vCPUs (AMD EPYC).", "Our DFT code, r²SCAN single point with band energies (8 atoms, 5×5×5 k-mesh, bands at 4 k-points): 11 s on 4 vCPUs (AMD EPYC).", "Our DFT code, r²SCAN DFPT permittivity and Born charges with their ground state (8 atoms, 48 k-points): 69 s on 16 vCPUs (AMD EPYC).", "Our DFT code, r²SCAN DFPT Γ-point phonons with their ground state (8 atoms, 48 k-points): 9.9 min on 16 vCPUs (AMD EPYC).", "pydefect, finite-size charge corrections, 12 runs: 1 to 3 s each on 4 vCPUs, summing to 17 s.", "Its runs, timed or not, include those on the perfect crystal, and the semilocal search for the defect's structures."]}}